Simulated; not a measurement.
{"formula": "Be", "space_group": "P6_3/mmc", "property": "orbital make-up of the electronic states", "method": {"name": "r²SCAN, with Löwdin's projections of the states", "program": "our DFT code", "known_error": "In our tests on 61 crystals, our DFT code and VASP agreed within 0.05 eV on a centre and 1 point on a share nine times in ten, but another choice of orbitals often changes a share by 10 to 60% of itself, and typically moves a centre by 0.1 eV, or by 0.3 for an early metal's d and 0.7 for a metal's p."}, "notes": ["Densities of states are of both spins, and are converged to about 5%, except beside narrow peaks and in dips. Those at the Fermi level are averaged over about 0.1 eV, so beside a steep edge they take in its tail."], "caution": "The crystal's structure or ground state is in some doubt; see the notes after the results.", "structure": {"cell": {"a": 2.261, "c": 3.571}, "sites": [["Be", "2c", "1/3", "2/3", 0.25]], "relaxed_in": "r²SCAN", "starting_structure": "a measured one from the Crystallography Open Database"}, "values": {"states_at_the_fermi_level_per_eV_per_atom": 0.056, "mean_states_per_eV_per_atom_in_ranges_from_the_fermi_level": {"−1.5 to 0 eV": 0.11, "−0.3 to 0 eV": 0.062, "0 to 0.3 eV": 0.051, "0 to 1.5 eV": 0.093}}, "ground_state": {"method": "r²SCAN", "program": "our DFT code", "energy_above_hull_meV_per_atom": 0, "magnetic_order": "none"}, "notes_on_the_results": {"notes": ["This analysis names no shell of its elements.", "Within 1.5 eV of the Fermi level the density of states, per eV and atom and averaged over about 0.1 eV, is highest (0.27) at the upper end of that range. Within 1.5 eV of the Fermi level it is lowest (0.049) at +0.25 eV.", "The remaining notes are on the crystal's structure and ground state.", "Learned potentials relaxed some other structures of this formula and put them higher, and DFT didn't calculate them, so one may still be lower."]}, "run_times": {"this_property": ["Our DFT code, r²SCAN single point with density of states (2 atoms, 3,240 k-points, 19,602-point k-mesh for the density of states): 2 s on 4 vCPUs (AMD EPYC)."]}}